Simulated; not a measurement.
{"formula": "Sr", "space_group": "Fm-3m", "property": "the elastic constants, and the bulk, shear and Young's moduli", "method": {"name": "small strains, starting from the crystal as relaxed in optB86b-vdW", "program": "VASP 6.6.1", "run_in": "optB86b-vdW", "as_run": ["VASP strained the relaxed crystal, in optB86b-vdW."], "in_general": "The cell is strained slightly along each independent direction, its atoms are relaxed, and the elastic constants are read from the stresses, in the ground state's own method and magnetic order. The moduli are Hill's means for a dense polycrystal at 0 K. They say how a perfect crystal gives at first, and nothing of when it yields or breaks. Our DFT code, VASP or ABINIT gives the forces and stresses, and our own scripts fit the constants to them. Outside our DFT code they also relax the atoms, and they correct VASP's stress for its cutoff."}, "notes": ["VASP strained the relaxed crystal, in optB86b-vdW."], "caution": "Some of these results are doubtful; see the notes after them.", "values": {"bulk_modulus_in_GPa": 13, "shear_modulus_in_GPa": 7, "Young's_modulus_in_GPa": 18}, "structure": {"cell": {"a": 5.93}, "sites": [["Sr", "4a", 0, 0, 0]], "relaxed_in": "optB86b-vdW", "starting_structure": "a measured one from the Crystallography Open Database"}, "notes_on_the_results": {"notes": ["Elastic constants in GPa (atoms relaxed under strains of about 2%): C₁₁ = 15.3, C₁₂ = 11.2, C₄₄ = 15.5.", "A polycrystal, by Hill's mean: bulk modulus 12.6 GPa, shear modulus 7.2 GPa, Young's modulus 18.1 GPa, Poisson's ratio 0.26. The crystal is so anisotropic that the mean is only a rough guide, since Reuss's and Voigt's bounds put the shear modulus between 4.3 and 10.1 GPa."]}, "run_times": {"this_calculation": ["The learned potential PET-OMat, finite-difference Hessian to precondition DFT's relaxation, 2 runs (1 atom): 1 s each on 4 vCPUs (Intel Xeon).", "VASP, optB86b-vdW relaxation in a fixed cell for the elastic constants, 2 runs (1 atom, 20×20×20 k-mesh, 1 step): 67 to 72 s each on 16 vCPUs (Intel Xeon).", "Together these used 37 vCPU-minutes."]}}